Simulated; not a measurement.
{"material": "amorphous SiO₂/largely crystalline HfO₂ with an oxide layer of 75% Ga and 25% Sn", "family": "dipole layers between amorphous silica and largely crystalline hafnia", "design": {"dopant": "Ga", "codopant": "Sn", "share": 25}, "added_cations_1e14_per_cm2": {"Ga": 5.44, "Sn": 1.81}, "method": "Learned potentials made this structure. NEP89 quenched the two films, and PET-MAD relaxed them, and then, with every mass set to 25 u, melted the middle of the stack at 5000 K, held it at 3200 K for 4.5 ps, cooled it to 1400 K in 9 ps and then to 100 K, and relaxed it. r²SCAN at 500 eV (PAW, Γ point, dipole correction) then relaxed it for up to 12 steps, towards 0.12 eV/Å. Atoms tagged 0 stayed where the potentials put them, and those tagged 2 moved as one body. The undoped stacks' and crystalline oxides' values were calculated beforehand in the DFT code, with the same PAW files. A threshold shift is the vacuum step of a blank, which is the same stack with a layer of HfO₂, less this stack's.", "check_against_measurements": "This method missed its check: for six elements, differences between mean shifts were 0.32 V off, where 0.25 was allowed and predicting no change gives 0.44. That supports a large change's direction, and not its size. The other quantities are unchecked. No measured shift was compared for Ga. No measured shift was compared for Sn.", "limits": "There is no silicon channel, gate metal or fixed charge, and the layer was put at the interface by hand. The potentials have no explicit long-range electrostatics. PET-MAD's energies favour large dipoles more than r²SCAN's do, so it probably exaggerates differences between layers. The slab's free faces can set its gap. The melt's height is fixed by an assumed volume for each oxide, which the added thickness mostly repeats.", "note": "This is one small glass. Its step scatters from glass to glass by 0.6 to 1.2 V, depending on the layer, so only the mean of many is a prediction. A state's shares are as the DFT code divides it among the atoms, and another division would give other shares.", "zero_of_the_shifts": "The blank only adds HfO₂ to HfO₂, which should shift nothing, yet its vacuum step lies 0.26 ± 0.05 V from that of the stack with no layer, for an unknown cause. So the zero of these shifts is unsure by about that much, and those from the blank were mostly more negative than the measured ones.", "threshold_shift_of_all_cells_V": {"mean": 0.078, "standard_error": 0.067, "cells": 119, "mean_from_the_stack_with_no_layer": 0.344}, "r2SCAN": {"vacuum_step_hafnia_less_silica_eV": -2.004, "slab_gap_eV": 3.47, "highest_filled_state_shares": {"O": 0.95, "Si": 0.03, "Hf": 0.0, "Ga": 0.02, "Sn": 0.0}, "lowest_empty_state_shares": {"O": 0.57, "Si": 0.02, "Hf": 0.04, "Ga": 0.15, "Sn": 0.22}, "threshold_shift_V": 0.459, "largest_force_left_eV_per_angstrom": 0.588, "dopants": {"Ga": {"effective_coordination_number": 4.12, "oxygen_bond_angstrom": 1.884, "share_of_its_oxygens_on_Si": 0.24, "share_of_its_oxygens_on_Hf": 0.67}, "Sn": {"effective_coordination_number": 5.28, "oxygen_bond_angstrom": 2.063, "share_of_its_oxygens_on_Si": 0.3, "share_of_its_oxygens_on_Hf": 0.5}}, "Si_O_Si_bridges": 43, "oxygens_on_one_Si": 10, "O_O_bonds": 0}, "structure_from_the_learned_potentials": {"cell_angstrom": [10.5, 10.5, 29.0], "elements": "O Si Si Si O O O Si O O O O O O O Si O O Si Si O O Si O O Si O O Si O Si O Si O Si O O O Si O O O O O Si Si O O O Si O O O O Si O O Si O O O O O Si O Si O Si Si Si O O O O O Hf O Hf O O Hf Hf Hf Hf Hf O O O Hf O O O O Hf O Hf O O O O O O O O O O O O O Hf O Hf Hf O Hf Hf O O O O Hf Hf O O O Hf O O Hf O Hf Hf Hf O O O Hf O O O O Hf O O O Ga O Sn O O Sn O Ga O Ga O O O Ga Ga O O O O Ga", "tags": "111010100110101011000100100011101000011111101111011010101000010100111010111121111111212121222221221212221222122122211111211122211122221122122121111111111111111111111", "positions_angstrom": [[8.585, 1.62, 16.12], [6.619, 9.293, 10.658], [1.264, 9.79, 11.106], [6.634, 8.382, 7.586], [5.716, 1.806, 13.077], [3.826, 2.789, 8.9], [6.84, 0.324, 11.209], [9.465, 2.589, 8.353], [0.504, 2.255, 7.889], [10.257, 0.743, 14.625], [1.038, 6.122, 10.515], [0.215, 10.23, 7.847], [7.701, 8.477, 11.55], [9.564, 5.928, 6.166], [5.173, 8.727, 11.085], [0.152, 10.073, 6.211], [8.935, 5.875, 15.631], [8.291, 6.296, 13.106], [8.408, 1.641, 5.916], [4.251, 2.934, 7.361], [5.741, 6.997, 7.587], [3.723, 1.799, 11.396], [5.97, 5.375, 7.508], [7.142, 5.053, 6.444], [6.445, 6.237, 11.186], [5.689, 0.572, 6.178], [8.088, 7.968, 7.042], [10.138, 7.206, 8.476], [8.984, 3.157, 11.289], [10.296, 4.007, 11.723], [6.334, 4.763, 10.543], [8.391, 1.663, 7.551], [3.686, 3.145, 10.484], [6.766, 9.087, 9.028], [2.854, 0.858, 6.224], [1.548, 0.157, 5.552], [4.211, 0.313, 5.508], [1.267, 0.558, 10.048], [10.386, 7.176, 10.06], [3.036, 1.741, 14.014], [4.936, 4.075, 10.96], [7.619, 0.256, 13.878], [2.296, 3.893, 10.817], [4.683, 4.481, 7.061], [8.736, 0.318, 15.061], [3.929, 8.803, 12.105], [6.799, 2.5, 18.086], [9.331, 2.345, 9.932], [3.076, 2.492, 6.299], [7.696, 6.058, 14.602], [9.038, 6.514, 10.647], [6.43, 4.784, 8.944], [0.172, 8.674, 10.612], [9.149, 4.119, 7.957], [7.863, 6.877, 11.673], [2.651, 0.53, 7.834], [2.659, 8.947, 11.127], [9.586, 7.378, 6.943], [9.504, 0.503, 5.518], [8.792, 3.213, 5.518], [6.974, 1.133, 5.328], [5.014, 10.212, 16.328], [6.045, 9.573, 6.673], [4.172, 1.296, 12.87], [5.433, 1.809, 7.215], [8.686, 4.574, 6.463], [1.041, 10.4, 12.553], [7.146, 1.14, 12.596], [1.196, 4.856, 11.527], [1.196, 0.878, 8.468], [8.44, 2.11, 12.408], [10.424, 8.464, 6.046], [8.526, 2.744, 19.966], [3.221, 5.776, 18.126], [1.396, 2.742, 20.0], [6.6, 8.832, 16.243], [10.196, 1.327, 21.857], [3.195, 4.188, 19.531], [4.954, 7.979, 19.861], [8.356, 5.205, 19.265], [5.216, 1.183, 17.874], [10.224, 4.121, 19.456], [10.252, 9.355, 19.572], [6.806, 9.279, 19.584], [6.696, 5.106, 23.246], [1.406, 5.3, 19.833], [4.948, 9.058, 23.61], [8.472, 10.48, 19.855], [4.948, 7.69, 22.14], [3.856, 7.516, 13.123], [3.192, 3.856, 21.66], [6.696, 6.574, 21.851], [10.2, 3.855, 21.663], [10.196, 5.105, 23.248], [3.194, 1.326, 21.854], [8.525, 1.384, 18.349], [4.943, 3.809, 23.61], [1.449, 9.055, 23.611], [4.735, 7.651, 16.479], [10.195, 6.574, 21.855], [6.875, 7.388, 14.975], [1.448, 3.808, 23.622], [1.445, 0.998, 23.672], [8.446, 1.001, 23.671], [2.297, 9.226, 15.026], [8.442, 6.253, 23.669], [6.703, 3.854, 21.662], [4.947, 0.999, 23.664], [2.59, 3.223, 17.811], [4.947, 2.44, 22.139], [6.704, 9.103, 21.656], [1.456, 1.454, 18.392], [1.445, 7.69, 22.137], [1.445, 6.251, 23.669], [8.447, 7.692, 22.137], [1.462, 6.788, 18.351], [4.825, 2.728, 19.775], [2.746, 8.486, 17.945], [10.174, 2.737, 17.897], [1.484, 0.015, 19.895], [10.196, 10.352, 23.243], [3.251, 9.539, 19.603], [3.261, 0.59, 18.159], [5.017, 5.258, 19.861], [3.198, 6.575, 21.855], [6.698, 10.355, 23.241], [10.198, 9.104, 21.656], [8.472, 9.464, 15.848], [6.578, 3.984, 19.452], [10.137, 7.889, 18.122], [1.445, 2.442, 22.146], [8.448, 2.444, 22.144], [3.195, 10.351, 23.241], [8.451, 3.809, 23.621], [5.139, 10.474, 19.625], [10.277, 0.251, 18.064], [3.195, 5.104, 23.246], [6.7, 1.326, 21.852], [6.984, 7.754, 17.987], [4.948, 6.252, 23.672], [8.45, 9.058, 23.613], [5.0, 6.638, 18.26], [3.195, 9.103, 21.655], [1.455, 7.976, 20.029], [3.782, 4.747, 15.112], [3.497, 9.09, 16.325], [0.792, 3.734, 15.333], [2.792, 6.346, 14.278], [4.145, 10.176, 12.971], [7.655, 4.02, 11.052], [2.827, 3.003, 15.749], [6.964, 10.454, 17.836], [0.118, 5.366, 15.912], [8.463, 7.95, 20.057], [5.565, 4.275, 15.897], [0.032, 5.382, 17.783], [1.565, 6.53, 15.834], [6.752, 4.734, 14.651], [1.568, 0.196, 14.27], [10.378, 2.227, 15.93], [4.781, 2.616, 16.294], [6.025, 5.025, 17.548], [1.597, 1.414, 16.205], [1.677, 5.365, 12.991], [8.649, 6.846, 18.506]]}, "structure_after_r2SCAN": {"cell_angstrom": [10.5, 10.5, 29.0], "elements": "O Si Si Si O O O Si O O O O O O O Si O O Si Si O O Si O O Si O O Si O Si O Si O Si O O O Si O O O O O Si Si O O O Si O O O O Si O O Si O O O O O Si O Si O Si Si Si O O O O O Hf O Hf O O Hf Hf Hf Hf Hf O O O Hf O O O O Hf O Hf O O O O O O O O O O O O O Hf O Hf Hf O Hf Hf O O O O Hf Hf O O O Hf O O Hf O Hf Hf Hf O O O Hf O O O O Hf O O O Ga O Sn O O Sn O Ga O Ga O O O Ga Ga O O O O Ga", "tags": "111010100110101011000100100011101000011111101111011010101000010100111010111121111111212121222221221212221222122122211111211122211122221122122121111111111111111111111", "positions_angstrom": [[8.311, 1.481, 15.835], [6.532, 9.282, 10.619], [1.165, 9.786, 11.011], [6.634, 8.382, 7.586], [5.572, 1.815, 12.968], [3.826, 2.789, 8.9], [6.707, 0.338, 11.093], [9.465, 2.589, 8.353], [0.504, 2.255, 7.889], [9.979, 0.621, 14.343], [0.902, 6.13, 10.599], [0.215, 10.23, 7.847], [7.544, 8.477, 11.614], [9.564, 5.928, 6.166], [5.065, 8.711, 10.916], [0.152, 10.073, 6.211], [8.639, 6.009, 15.681], [8.309, 6.245, 13.064], [8.408, 1.641, 5.916], [4.251, 2.934, 7.361], [5.741, 6.997, 7.587], [3.62, 1.764, 11.261], [5.97, 5.375, 7.508], [7.142, 5.053, 6.444], [6.363, 6.199, 11.235], [5.689, 0.572, 6.178], [8.088, 7.968, 7.042], [10.138, 7.206, 8.476], [8.939, 3.133, 11.302], [10.252, 3.964, 11.783], [6.296, 4.742, 10.541], [8.391, 1.663, 7.551], [3.629, 3.168, 10.458], [6.766, 9.087, 9.028], [2.854, 0.858, 6.224], [1.548, 0.157, 5.552], [4.211, 0.313, 5.508], [1.196, 0.6, 10.036], [10.293, 7.178, 10.06], [2.891, 1.709, 13.798], [4.909, 4.038, 10.958], [7.318, 0.112, 13.718], [2.26, 3.949, 10.816], [4.683, 4.481, 7.061], [8.509, 0.174, 14.821], [3.814, 8.78, 11.917], [6.588, 2.399, 17.725], [9.304, 2.353, 9.934], [3.076, 2.492, 6.299], [7.519, 5.952, 14.45], [8.89, 6.568, 10.566], [6.43, 4.784, 8.944], [0.037, 8.688, 10.593], [9.149, 4.119, 7.957], [7.776, 6.877, 11.663], [2.651, 0.53, 7.834], [2.559, 8.966, 10.93], [9.586, 7.378, 6.943], [9.504, 0.503, 5.518], [8.792, 3.213, 5.518], [6.974, 1.133, 5.328], [4.802, 9.993, 15.994], [6.045, 9.573, 6.673], [4.048, 1.253, 12.721], [5.433, 1.809, 7.215], [8.686, 4.574, 6.463], [0.961, 10.399, 12.444], [6.98, 1.13, 12.483], [1.143, 4.864, 11.592], [1.196, 0.878, 8.468], [8.317, 2.054, 12.378], [10.424, 8.464, 6.046], [8.318, 2.614, 19.58], [2.966, 5.524, 17.709], [1.172, 2.567, 19.594], [6.424, 8.759, 15.754], [9.974, 1.164, 21.433], [2.951, 4.013, 19.127], [4.77, 7.814, 19.477], [8.112, 5.074, 18.796], [4.988, 1.086, 17.559], [9.993, 3.968, 19.063], [10.004, 9.164, 19.146], [6.579, 9.103, 19.156], [6.474, 4.943, 22.822], [1.185, 5.136, 19.472], [4.726, 8.895, 23.186], [8.243, 10.31, 19.479], [4.726, 7.527, 21.716], [3.714, 7.503, 12.889], [2.97, 3.693, 21.236], [6.474, 6.411, 21.427], [9.978, 3.693, 21.239], [9.974, 4.942, 22.825], [2.972, 1.164, 21.431], [8.286, 1.236, 18.005], [4.721, 3.646, 23.186], [1.227, 8.892, 23.188], [4.17, 7.3, 15.797], [9.973, 6.412, 21.432], [6.498, 7.202, 14.604], [1.226, 3.645, 23.198], [1.223, 0.835, 23.248], [8.224, 0.838, 23.247], [1.974, 9.1, 14.836], [8.22, 6.09, 23.245], [6.481, 3.691, 21.239], [4.725, 0.836, 23.24], [2.324, 3.041, 17.43], [4.725, 2.277, 21.715], [6.482, 8.94, 21.233], [1.212, 1.269, 17.996], [1.223, 7.527, 21.713], [1.223, 6.088, 23.246], [8.225, 7.529, 21.714], [1.237, 6.591, 17.971], [4.578, 2.562, 19.319], [2.795, 8.156, 17.653], [9.948, 2.574, 17.524], [1.255, -0.16, 19.472], [9.974, 10.189, 22.819], [3.048, 9.397, 19.225], [3.014, 0.37, 17.705], [4.762, 5.138, 19.431], [2.976, 6.413, 21.431], [6.476, 10.192, 22.818], [9.976, 8.941, 21.232], [8.301, 9.265, 15.556], [6.365, 3.911, 19.025], [9.932, 7.721, 17.692], [1.223, 2.28, 21.722], [8.226, 2.281, 21.72], [2.973, 10.188, 22.818], [8.229, 3.647, 23.197], [4.906, 10.327, 19.265], [10.031, 0.082, 17.666], [2.973, 4.941, 22.823], [6.478, 1.163, 21.428], [6.64, 7.642, 17.472], [4.726, 6.089, 23.248], [8.228, 8.895, 23.189], [4.656, 6.517, 17.84], [2.973, 8.94, 21.231], [1.224, 7.833, 19.606], [3.663, 4.603, 14.845], [3.261, 8.989, 16.02], [0.48, 3.67, 14.999], [2.866, 6.422, 14.298], [4.049, 10.137, 12.822], [7.628, 4.021, 11.06], [2.605, 2.948, 15.41], [6.73, 10.36, 17.467], [-0.115, 5.333, 15.55], [8.203, 7.756, 19.56], [5.397, 4.076, 15.562], [-0.176, 5.191, 17.43], [1.348, 6.443, 15.652], [6.744, 4.527, 14.454], [1.333, 0.135, 14.154], [10.087, 2.167, 15.576], [4.56, 2.461, 16.005], [5.786, 4.953, 17.162], [1.336, 1.332, 15.804], [1.636, 5.382, 13.043], [8.408, 6.654, 17.864]]}, "run_times": ["melt and quench of 2 cells with the learned potential PET-MAD, 64 runs (165 atoms): 4,170 to 7,216 s each on 4 vCPUs (AMD EPYC).", "r²SCAN relaxation, 128 runs (165 atoms): 129 to 1,462 s each on 16 vCPUs (AMD EPYC, Intel Xeon).", "HSE06 single point, 4 runs (165 atoms): 573 to 1,313 s each on 16 vCPUs (AMD EPYC, Intel Xeon)."]}